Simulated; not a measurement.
{"formula": "Bi10O12(SeO4)3", "space_group": "C2", "property": "large polarons", "method": {"name": "r²SCAN, by Fröhlich's model and Feynman's solution of it, from the band masses, the Born charges and the vibrations at Γ", "program": "dft", "known_error": "In our tests on six simple semiconductors and halides, the electrons' coupling lay within 20% of the value that follows from measurements in five (listed by Devreese, arXiv:cond-mat/0004497) and was half of it in CuCl (whose measured phonon we took from memory), and holes, edges of d or f bands and compounds of Pb, Bi or Po weren't tested."}, "notes": ["Spin–orbit coupling is left out. Where an edge is made of the levels of Bi or Se, other than s levels, it can change that carrier's mass severalfold, and the other values change with the mass.", "Masses are in electron masses, at the polar phonons' energy from each band edge, and α is the Fröhlich coupling. The model leaves out short-range forces, which can trap a carrier whatever its α.", "Here k is in the reciprocal vectors of the cell that is given.", "The remaining notes are on the crystal's structure and ground state.", "With spin–orbit coupling a gap in r²SCAN is usually too narrow, so it needn't be nearer the real one than the gap without."], "caution": "The crystal's structure or ground state is in some doubt; see the notes after the results.", "structure": {"cell": {"a": 23.791, "b": 5.706, "c": 8.502, "beta": 97}, "sites": [["Bi", "4c", 0.0347, 0, 0.3156], ["Bi", "4c", 0.077, 0.4985, 0.5877], ["Bi", "4c", 0.1463, 0.4959, 0.2398], ["Bi", "4c", 0.1933, 0.9236, 0.5443], ["Bi", "4c", 0.2412, 0.4961, 0.8152], ["Se", "2a", 0, 0.4875, 0], ["Se", "4c", 0.1304, 0.9728, 0.9177], ["O", "2b", 0, 0.2064, 0.5], ["O", "2b", 0, 0.7231, 0.5], ["O", "4c", 0.0201, 0.3278, 0.8553], ["O", "4c", 0.0526, 0.6543, 0.079], ["O", "4c", 0.0798, 0.9031, 0.7759], ["O", "4c", 0.1007, 0.274, 0.3942], ["O", "4c", 0.1077, 0.7578, 0.4154], ["O", "4c", 0.1127, 0.0972, 0.0794], ["O", "4c", 0.1686, 0.7366, 0.9735], ["O", "4c", 0.1739, 0.1518, 0.8371], ["O", "4c", 0.1771, 0.5726, 0.6336], ["O", "4c", 0.2207, 0.7593, 0.3395], ["O", "4c", 0.2235, 0.2758, 0.3129]], "relaxed_in": "r²SCAN", "starting_structure": "a guess, made by putting other elements into another crystal's structure, and relaxing or resizing it with learned potentials"}, "values": {"electron_frohlich_coupling": 3.25, "electron_polaron_binding_meV": 144, "electron_polaron_mass_m_e": 1.9, "hole_frohlich_coupling": null, "hole_polaron_binding_meV": null, "hole_polaron_mass_m_e": null, "mean_longitudinal_polar_phonon_meV": 42}, "ground_state": {"method": "r²SCAN", "program": "dft", "energy_above_hull_meV_per_atom": 0, "magnetic_order": "none"}, "notes_on_the_results": {"notes": ["ε∞ is 4.75 and ε₀ is 30.1, and 1/ε∞ − 1/ε₀, as a mean over directions, is 0.176. The longitudinal polar modes that screen most lie between 16 and 103 meV. One mean stands for them only roughly.", "Electrons, at the zone-boundary point k = (1, 0, −0.5): the conductivity mass is 0.84, and α uses ⟨√m⟩² = 0.93. Summed over the polar modes, α is 3.25, and with a mean phonon of 42 meV the length √(ħ/2mω) is 9.8 Å. The polaron is bound by 144 meV, and its mass is 1.9. With the band's anisotropy, the coupling adds to the polaron's mass, to first order, as α = 3.73 would in a round band. By direction and band, the masses run from about 0.57 to 2.8 or more, so one mass stands for them only roughly.", "Holes, at Γ: the conductivity mass is 3.9, and α uses ⟨√m⟩² = 4.1. Summed over the polar modes, α is 6.86, and with a mean phonon of 42 meV the length √(ħ/2mω) is 4.7 Å. The polaron is bound by 331 meV, and its mass is 160. With the band's anisotropy, the coupling adds to the polaron's mass, to first order, as α = 11.32 would in a round band. By direction and band, the masses run from about 0.96 to 37 or more, so one mass stands for them only roughly. The polaron's binding and mass are unsure, since so strongly coupled a carrier may well trap itself and hop, which a large polaron's model doesn't describe. The conductivity mass and the polaron's mass are unsure, since they depend on how the band is interpolated and averaged between the calculated directions. None of these numbers for the holes counts as a value, since in some directions their band turns back short of the energy at which its mass is fitted, so that the fitted masses jump from one direction to the next, and since in r²SCAN another valley at a point near k = (0.3, 0.29, −0.37), or a flat stretch of the band, lies within 0.05 eV of their edge, and the model leaves that out.", "Each band within 0.12 eV of an edge is calculated out to 0.4 Å⁻¹ from it, and interpolated smoothly between the calculated directions. The conductivity mass is from the carriers' mean squared speed in those bands, by Boltzmann's weights. Their kT is set to two fifths of the phonons' energy, so that a parabolic band's current would be carried at that energy.", "For the coupling and the range of masses, a band is taken as a parabola in each direction, which understates α and the polaron's mass where it flattens further out. Where it doesn't reach the phonons' energy, the parabola is fitted where it comes nearest to that, and is rough. In the coupling, a split-off band counts by its Boltzmann factor at 300 K, or is left out if it's over 0.04 eV away and flat in some direction. A polaron's mass is the conductivity mass times the factor that Feynman's whole solution gives for the ellipsoid that best fits its band.", "The remaining notes are on the crystal's structure and ground state.", "The ground state's band edges weren't searched for again with spin–orbit coupling, so its gap with that may be too wide.", "Without spin–orbit coupling, a wide gap in r²SCAN of an oxide of Bi is typically within about 10% of the measured edge of absorption."]}, "run_times": {"this_property": ["r²SCAN DFPT Γ-point phonons, permittivity and Born charges with their ground state (37 atoms, 25 k-points, further k-points of its own for the field's response): 4.6 min on 16 vCPUs (AMD EPYC).", "r²SCAN DFPT Γ-point phonons with their ground state (37 atoms, 80 k-points): 14 min on 16 vCPUs (AMD EPYC).", "r²SCAN single point with band energies, 5 runs (37 atoms, 25 k-points): from 19 s (bands at 8 k-points) to 85 s (bands at 105 k-points) on 16 vCPUs (AMD EPYC), summing to 5.1 min.", "Together these used 6.4 vCPU-hours."]}}